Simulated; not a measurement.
{"formula": "Bi2S6O21", "space_group": "P-1", "property": "surface energy and band edges", "of": {"face": "(1 0 0)", "termination": "2 O (out of SO2), with O (out of SO) at 0.29 Å, O at 0.67 Å, S (out of SO) at 0.84 Å, S (out of SO2) at 1.05 Å and 2 O at 1.41 Å beneath it as cut"}, "method": {"name": "r²SCAN on a slab, with HSE06 for the band edges that are marked so", "program": "dft", "known_error": "In our tests on ten faces, ionisation energies were on average 0.4 eV off in HSE06 and 0.8 in r²SCAN, and up to 1.1 and 1.7 too low (MgO), and seven faces' affinities 0.3 and 0.4 eV off on average, and up to 0.9 and 1.2; the surface energy is untested."}, "notes": ["The band edges are the crystal's own, and leave out the face's states in the gap.", "The cut isn't flat, but goes round some atoms.", "The slab is bare and stoichiometric. A learned potential (PET-OMat) chose its cut and starting positions, from which r²SCAN relaxed it, with its middle held. A reconstruction may have been missed.", "The remaining notes are on the crystal's structure and ground state.", "With spin–orbit coupling a gap in r²SCAN is usually too narrow, so it needn't be nearer the real one than the gap without."], "caution": "Some of these results are doubtful; see the notes after them.", "structure": {"cell": {"a": 6.623, "b": 10.239, "c": 11.66, "alpha": 90.78, "beta": 96.42, "gamma": 94.46}, "sites": [["Bi", "2i", 0.0821, 0.0927, 0.2639], ["Bi", "2i", 0.3326, 0.4138, 0.7196], ["S", "2i", 0.0812, 0.8112, 0.4512], ["S", "2i", 0.1413, 0.445, 0.2375], ["S", "2i", 0.172, 0.1672, 0.9297], ["S", "2i", 0.2023, 0.6686, 0.9063], ["S", "2i", 0.4268, 0.0694, 0.7733], ["S", "2i", 0.4586, 0.7022, 0.5398], ["O", "2i", 0.0028, 0.9106, 0.1304], ["O", "2i", 0.0054, 0.5087, 0.6904], ["O", "2i", 0.0236, 0.422, 0.1108], ["O", "2i", 0.0314, 0.8035, 0.569], ["O", "2i", 0.0747, 0.2476, 0.6344], ["O", "2i", 0.16, 0.9409, 0.42], ["O", "2i", 0.1761, 0.7761, 0.8259], ["O", "2i", 0.1834, 0.1666, 0.0529], ["O", "2i", 0.206, 0.2969, 0.8826], ["O", "2i", 0.2148, 0.3203, 0.2734], ["O", "2i", 0.2256, 0.703, 0.0254], ["O", "2i", 0.2433, 0.0081, 0.707], ["O", "2i", 0.2609, 0.7162, 0.442], ["O", "2i", 0.306, 0.5423, 0.2217], ["O", "2i", 0.3455, 0.5789, 0.8708], ["O", "2i", 0.3702, 0.0881, 0.9049], ["O", "2i", 0.3736, 0.6258, 0.6294], ["O", "2i", 0.4087, 0.0141, 0.2096], ["O", "2i", 0.4178, 0.3733, 0.5282], ["O", "2i", 0.4577, 0.1683, 0.426], ["O", "2i", 0.4846, 0.1992, 0.7338]], "relaxed_in": "r²SCAN", "starting_structure": "a calculated one from the Materials Project", "slab": {"atoms": 174, "thickness_A": 19.7, "surface_cell": {"a": 10.24, "b": 11.66, "gamma": 90.8}}}, "values": {"surface_energy_J_per_m2": 0.25, "ionisation_energy_eV": 8.82, "electron_affinity_eV": 3.9, "ionisation_energy_hse06_eV": 9.64, "electron_affinity_hse06_eV": 3.69, "gap_at_face_eV": 4.49, "filled_surface_states_above_valence_top_eV": 0.16, "empty_surface_states_below_conduction_bottom_eV": 0.27, "tensile_surface_stress_averaged_over_directions_N_per_m": 0.4, "outer_atoms_move_out_from_slab_middle_A": {"O": 0.11}}, "ground_state": {"method": "r²SCAN", "program": "dft", "energy_above_hull_meV_per_atom": 0, "magnetic_order": "none"}, "notes_on_the_results": {"notes": ["Relaxing moves O atoms by up to 2.2 Å, so the values are of a face that has rearranged, and may no longer end as it was cut.", "The cut breaks 5.0 Bi–O (2.40 to 2.51 Å) bonds per nm², besides 1.7 Bi–O (2.99 Å) contacts, for the two new faces together.", "The values leave out spin–orbit coupling, which takes the crystal's gap from 4.92 to 3.78 eV, and can move both band edges.", "The remaining notes are on the crystal's structure and ground state.", "The ground state's band edges weren't searched for again with spin–orbit coupling, so its gap with that may be too wide.", "Without spin–orbit coupling, a wide gap in r²SCAN of an oxide of Bi is typically within about 10% of the measured edge of absorption."]}, "run_times": {"this_property": ["The learned potential PET-OMat, first guess at the structure, which DFT may not use (58 atoms): 26 s on 4 vCPUs (Intel Xeon).", "The learned potential PET-OMat, screening and relaxations of candidate slabs, 4 runs: from 5.5 min (at most 128 atoms, 1 face) to 17 min (at most 200 atoms, 5 faces) on 16 vCPUs, summing to 44 min.", "r²SCAN relaxation in a fixed cell, 6 runs (cell with vacuum): from 33 s (58 atoms, 6 k-points, 11 steps) to 4.3 min (116 atoms, 4 k-points, 14 steps) on 16 vCPUs (AMD EPYC), summing to 15 min.", "r²SCAN single point, 12 runs: from 15 s (58 atoms, 4 k-points, cell with vacuum) to 87 s (174 atoms, 4 k-points, cell with vacuum) on 16 vCPUs, summing to 8.5 min.", "r²SCAN single point with band energies, 5 runs: from 11 s (58 atoms, 12 k-points, bands at 1 k-point) to 3.8 min (174 atoms, 4 k-points, bands at 14 k-points, cell with vacuum) on 16 vCPUs (AMD EPYC), summing to 8.8 min.", "HSE06 single point with band energies (58 atoms, 8 k-points, bands at 2 k-points): 48 s on 32 vCPUs (AMD EPYC).", "HSE06 single point (58 atoms, 4 k-points, cell with vacuum): 18 min on 16 vCPUs (AMD EPYC).", "HSE06 single point, 2 runs (116 atoms, cell with vacuum): 34 min (2 k-points) and 2.4 h (4 k-points) on 32 vCPUs (Intel Xeon).", "Together these used 122 vCPU-hours.", "These runs were for 3 cuts of its faces together."]}}